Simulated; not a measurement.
{"formula": "BaMgF4", "space_group": "Cmc2_1", "property": "point defect", "of": {"defect": "interstitial F"}, "method": {"name": "r²SCAN supercell at one k-point, searched from several starting structures in PBEsol, relaxed in VASP, given its energies by single points in our DFT code, corrected for its size, and set against HSE06's band edges", "program": "VASP 6.6.1 for the supercells' structures, with our DFT code for their energies, our DFT code for the band edges and the permittivity, and pydefect 0.10.1 for the correction", "known_error": "This sort of defect wasn't checked systematically, but donors' levels deeper than 0.1 eV were 0.4 eV from measured ones on average, and anion vacancies' 0.6 eV; formation energies were 0.5 eV off for Schottky and Frenkel pairs, nearly all in halides, and a like calculation of neutral oxygen vacancies was 0.8 eV off. All those tests but the oxygen vacancies' had VASP's energies for the supercells, and not our DFT code's. The cells weren't relaxed again in our DFT code, which would usually change the energies only slightly. A capture's relaxation and emission peak are more sensitive to that."}, "notes": ["Charges from +3 to −1 were calculated, in a supercell of 48 atoms whose images lie 9.5 Å apart. There, at one mean-value k-point, away from Γ, VASP relaxed 15 defect structures with PBEsol, and then, with r²SCAN, the best at each charge that the defect held. A relaxation stops, often at its first step in the second functional, once it is predicted to gain under 4 meV more in the first or 8 meV in the second, and that gain is counted. One that runs out of steps may have up to 50 meV left. The size correction (after Kumagai and Oba) uses a static permittivity of 8.0 to 15.4 by axis.", "The remaining notes are on the crystal's structure and ground state.", "The gap of a halide in r²SCAN is typically 25 to 35% too narrow, by our tests."], "caution": "Some of these results are doubtful; see the notes after them.", "structure": {"cell": {"a": 4.124, "b": 14.477, "c": 5.819}, "sites": [["Ba", "4a", 0, 0.148, 0], ["Mg", "4a", 0, 0.4141, 0.0366], ["F", "4a", 0, 0.079, 0.5453], ["F", "4a", 0, 0.3039, 0.2337], ["F", "4a", 0, 0.333, 0.772], ["F", "4a", 0, 0.4753, 0.3462]], "relaxed_in": "r²SCAN", "starting_structure": "a measured one from the Crystallography Open Database"}, "values": {"host_band_gap_eV": 9.31, "stable_charges": [1, 0, -1], "transition_levels": [{"charges": "+1/0", "above_valence_band_eV": 1.26, "below_conduction_band_eV": 8.06}, {"charges": "0/-1", "above_valence_band_eV": 2.48, "below_conduction_band_eV": 6.84}], "formation_energy_with_fermi_level_at_valence_band_top_eV": {"+1": 0.53, "0": 1.79, "-1": 4.27}, "formation_energy_with_fermi_level_in_mid_gap_eV": -0.39, "growth_for_these_energies": {"favours_the_defect": "most", "chemical_potentials_from_elements_at_0_K_eV": {"F": -1.09}, "in_equilibrium_with": ["F₂ gas at 1000 K and 1 bar"]}, "opposite_growth": {"chemical_potentials_from_elements_at_0_K_eV": {"F": -5.79}, "in_equilibrium_with": ["elemental Mg", "solid BaF₂ from the Materials Project", "solid Ba₂Mg₃F₁₀ from the Materials Project"], "adds_to_formation_energy_eV": 4.7}, "unpaired_electrons": {"+1": 0, "0": 1, "-1": 0}, "capture_of_a_carrier": {"charge_before": 0, "captures": "electron", "zero_phonon_line_eV": 6.84, "relaxation_energy_eV": 2.67, "mean_phonon_energy_meV": 60, "huang_rhys_factor": null, "classical_barrier_to_nonradiative_capture_eV": 1.63, "emission_peak_if_radiative_eV": 4.17, "emission_width_at_300_K_eV": 1.04}}, "ground_state": {"method": "r²SCAN", "program": "our DFT code", "energy_above_hull_meV_per_atom": 4, "magnetic_order": "none"}, "notes_on_the_results": {"notes": ["Aligned by the mean electrostatic potential, HSE06's valence-band top lies 1.07 eV below r²SCAN's, and its conduction-band bottom 0.29 eV above r²SCAN's, whose gap is 7.95 eV with the supercell's settings. Unless it is said below, a deep level stays put while those edges move, so its depth changes by that edge's shift.", "The formation energies and levels are from single points in our DFT code with r²SCAN, at the same k-point, on the structures that VASP relaxed: the perfect cell's and the defect's at charges of +3, +1, 0 and −1. The elements' energies are our DFT code's too, as the chemical potentials are. The structures, the spins, the orbitals that decide which states count and the relaxation that follows a capture are VASP's. So are r²SCAN's own gap and band edges above, and the energy by which the perfect crystal traps a carrier, which therefore compares only roughly with the energies here.", "At a charge of −1, it has 1 Mg at 2.03 Å, 2 F at 2.39 to 2.47 Å and 2 Ba at 2.66 to 2.81 Å, and one F atom has moved 0.7 Å away from it. At a charge of 0, with one unpaired electron and 90% of the atoms' spin on two F, it has 1 F at 1.90 Å and 1 Mg at 2.03 Å, and one F atom has moved 1.0 Å away from it. At a charge of +1, it has 2 F at 1.64 to 1.78 Å.", "These energies put the crystal 4 meV per atom above its competing phases of other formulas, which is within the functional's error, so it is taken as level with them, which narrows the chemical potentials' range or fixes them. From its element at 0 K, whatever else that would form, it costs 1.09 eV less.", "At a charge of 0 the defect can capture an electron from the conduction-band bottom, which frees 6.84 eV. The atoms then move, by 8.4 amu^½ Å in mass-weighted distance, and give 2.67 eV to phonons, so the emission peaks at 4.17 eV. Of that relaxation, 0.77 eV is the correction for the cell's size, mostly for the ions' polarisation beyond it. The motion and its forces are only those within the cell. By the forces that set off that motion, the phonons' mean energy is 60 meV, and so the Huang–Rhys factor is 44. That makes the band 0.95 eV wide at half its height in the cold, and 1.04 eV at 300 K. The two states' parabolas cross 1.6 eV up, which is the classical barrier to capture without light. Any error in HSE06's gap passes into these energies. Stiff modes rule the phonons' mean energy, and far softer ones the atoms' motion, so that Huang–Rhys factor can't be trusted. The electron is taken from its band's edge, though by this method it first traps itself in this crystal, by 0.46 eV, which would lower the zero-phonon line by as much. In our tests in GaN, this method's emission peaks were 0.15 to 0.9 eV too low.", "With the Fermi level at the valence-band top, the formation energy is 1.60 eV at a charge of +3. By these runs that charge is never stable, and in a larger cell the defect may not keep it.", "F₂ is taken as no richer than at 1000 K and 1 bar, and all else is at 0 K. With the Fermi level less than 5.05 eV below the conduction-band bottom its energy is below zero, so it would form until it had pushed the Fermi level back.", "By this method, the last hole at a charge of +1 is bound hardly more deeply, if at all, than one that traps itself in the perfect crystal, which gains 1.96 eV with its self-interaction avoided. So it may belong or pass to the host, and that charge may not be stable. Each charge's spin was chosen at a k-point that splits degenerate levels, and in PBEsol unless another came close there, so a higher one may be the true one. Only its likeliest places were calculated, so a lower one may have been missed. Only the nearest neighbours are listed, so longer bonds may be left out. HSE06 often makes so wide a gap too narrow, by a few tenths of an eV or, in the widest, by over 2 eV, so levels may lie further from one edge or both than is given, and one just inside the true gap may be missed. The edges' error also passes into the formation energies of charged states, and of those with a shallow or localised carrier."]}, "run_times": {"this_property": ["Our DFT code, r²SCAN single point, 6 runs: from 8 s (49 atoms, 1 k-point, charged cell) to 57 s (49 atoms, 1 k-point, spin-polarised) on 4 vCPUs, summing to 1.7 min.", "Our DFT code, HSE06 single point with band energies (12 atoms, 36 k-points, bands at 3 k-points): 46 s on 16 vCPUs (AMD EPYC).", "Our DFT code, r²SCAN single point with band energies (12 atoms, 135 k-points, bands at 4 k-points): 18 s on 4 vCPUs (AMD EPYC).", "Our DFT code, r²SCAN DFPT Γ-point phonons, permittivity and Born charges with their ground state (12 atoms, 48 k-points, further k-points of its own for the field's response): 18 s on 16 vCPUs (AMD EPYC).", "pydefect, finite-size charge corrections, 18 runs: 2 to 3 s each on 4 vCPUs (AMD EPYC), summing to 44 s.", "Its runs, timed or not, include those on the perfect crystal, and any on an element, but not those behind its hull of competing phases."]}}